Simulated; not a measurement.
{"formula": "K2MnCl4·2H2O", "space_group": "I-42m", "property": "magnetic ground state among collinear orders", "method": {"name": "r²SCAN+U (U = 1.7 eV on Mn)", "program": "dft", "known_error": "On oxides and halides with a U in our tests, it told rightly whether a magnet has a net moment or is an antiferromagnet in 158 of 184, missed measured ordered moments by 0.3 μB on average, and gave an order to 10 of 11 that really have none. Its competing phases and elements may have used any of our builds. Put on one zero, their energies agreed within 0.13 meV per atom in nine of ten, but about one magnetic run in fifty ended in another state."}, "notes": ["The moments are spins alone, and a site's is that within a sphere whose radius is about 0.4 of its atom's shortest bond.", "In our tests on five chlorides and bromides, the gap in r²SCAN with a U was up to 1.5 eV too narrow."], "caution": "Some of these results are doubtful; see the notes after them.", "values": {"magnetic_order": "antiferromagnetic", "kind_of_order_is_decided_in_this_method": true, "net_moment_μB_per_formula_unit": 0.0, "site_moments_μB": {"Mn": [4.26, -4.26]}, "list_of_orders": [{"order": "the ground state's order (spins opposed in all of the Mn–Mn pairs at 6.61 Å and none at 7.36 Å)", "energy_meV_per_magnetic_atom": -1.7}, {"order": "spins opposed in half of the Mn–Mn pairs at 6.61 Å and all at 7.36 Å", "energy_meV_per_magnetic_atom": -1.5}, {"order": "spins opposed in half of the Mn–Mn pairs at 6.61 Å and half at 7.36 Å", "energy_meV_per_magnetic_atom": -1.2}, {"order": "parallel spins", "energy_meV_per_magnetic_atom": 0}]}, "structure": {"cell": {"a": 7.365, "c": 8.148}, "sites": [["K", "4d", 0, 0.5, 0.25], ["Mn", "2a", 0, 0, 0], ["O", "4e", 0, 0, 0.2672], ["H", "8i", 0.0748, 0.0748, 0.3387], ["Cl", "8i", 0.2437, 0.2437, 0.9972]], "relaxed_in": "r²SCAN+U (U = 1.7 eV on Mn)", "starting_structure": "a calculated one from the Materials Project"}, "ground_state": {"method": "r²SCAN+U", "program": "dft", "energy_above_hull_meV_per_atom": 11}, "notes_on_the_results": {"notes": ["By their coarse meshes of k-points, the list's energies can be several meV off.", "Spins are opposed in all of the Mn–Mn pairs at 6.61 Å and in none at 7.36 Å. The spins form alternating (001) layers, 4.1 Å apart. With its spins parallel, the net moment is 5.00 μB per formula unit, which counts the spin outside the spheres too.", "This is the lowest state found from four collinear starts. The list's distances and energies, per Mn, are from rougher runs with fewer k-points, on the structure relaxed from parallel spins. With the full k-points, and relaxed only where that promised a gain, this state lies 1.7 meV per Mn below parallel spins. Relaxing this order promised next to no gain, so its structure is the one to which the parallel start relaxed."]}}